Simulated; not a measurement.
{"formula": "Sr2Au4Zn5", "space_group": "Fmmm", "property": "plasma frequency and Fermi velocity", "method": {"name": "r²SCAN", "program": "The DFT code and BoltzTraP2 26.3.1", "known_error": "In our tests on 28 metals, its plasma frequencies missed the measured ones by 13% in the median and were mostly too high, most of all in the magnets Fe and FeSn, at 1.7 and 2.6 times the measured."}, "notes": ["BoltzTraP2 interpolated the bands from 3007 irreducible k-points. The sums over the Fermi surface are at 300 K, without spin–orbit coupling. The plasma frequency is Drude's, unscreened. All electrons are taken to have one mean free path λ, which isn't calculated. Correlations that make electrons heavier are left out."], "values": {"plasma_frequency_eV": 4.89, "rms_fermi_velocity_1e5_m_per_s": 6.61, "resistivity_times_mean_free_path_1e-16_ohm_m2": 15.1, "lowest_plasma_frequency_eV": 4.14, "highest_plasma_frequency_eV": 5.81, "resistivity_times_mean_free_path_along_best_axis_1e-16_ohm_m2": 11.1, "resistivity_times_mean_free_path_along_worst_axis_1e-16_ohm_m2": 19.7}, "structure": {"cell": {"a": 5.64, "b": 9.938, "c": 16.239}, "sites": [["Sr", "8i", 0, 0, 0.3554], ["Au", "16m", 0, 0.1576, 0.1287], ["Zn", "4a", 0, 0, 0], ["Zn", "8e", 0.25, 0.25, 0], ["Zn", "8f", 0.25, 0.25, 0.25]], "relaxed_in": "r²SCAN", "starting_structure": "a calculated one from the Alexandria database"}, "ground_state": {"method": "r²SCAN", "program": "dft", "energy_above_hull_meV_per_atom": 28, "magnetic_order": "none"}, "notes_on_the_results": {"notes": ["The plasma frequency is 5.81 eV along c, 4.57 along b and 4.14 along a, with a root mean square of 4.89. On their own k-mesh, these sums have 0.43 states per eV and atom at the Fermi level.", "The resistivity times λ is 11.1 × 10⁻¹⁶ Ω m² along c, 17.5 along b and 19.7 along a, with a harmonic mean of 15.1."]}, "run_times": {"this_property": ["r²SCAN single point with band energies, 11 runs (11 atoms, 192 k-points): from 12 s (bands at 70 k-points) to 42 s (bands at 1,003 k-points) on 16 vCPUs (AMD EPYC), summing to 5.2 min.", "BoltzTraP2, band interpolation and Boltzmann transport, 5 runs (11 atoms): from 6 s (5 bands, 70 irreducible k-points) to 55 s (6 bands, 3,007 irreducible k-points) on 4 vCPUs (AMD EPYC), summing to 91 s.", "Together these used 90 vCPU-minutes."]}}